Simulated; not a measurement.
{"formula": "CrNi14Pt", "space_group": "P4/mmm", "property": "Bader charges", "method": {"name": "r²SCAN, with Bader's analysis of the density", "program": "our DFT code", "known_error": "In our tests on over 100 crystals, our DFT code's and VASP's mean charges of an element differed by 0.01 e in the median, and by about 0.3 e at most, in perchlorates, where our DFT code's match a calculation with all the electrons."}, "notes": ["A Bader charge is not an oxidation state: in a salt it's usually smaller, and in an alloy it also counts how the atoms share the space.", "Our own script averages the atoms' charges, and gives any maximum of the density on a bond between two like atoms of a non-metal or metalloid to those atoms.", "Electrons between the atoms, as in an electride, count as an atom's unless the density has a maximum there.", "The values leave out spin–orbit coupling.", "The remaining notes are on the crystal's structure and ground state.", "r²SCAN puts the magnetic metals Cr, Fe and Co too low in energy beside many of their compounds, so one that has been made can seem unstable, most of all where that element is among its competing phases.", "r²SCAN can give a metal moments that are too large, or that the real one lacks, and can choose the wrong order."], "values": {"mean_charges_e": {"Cr": 0.79, "Ni": -0.01, "Pt": -0.67}, "mean_basin_volumes_Å3": {"Cr": 10.0, "Ni": 10.8, "Pt": 16.2}}, "structure": {"cell": {"a": 5.002, "c": 7.078}, "sites": [["Cr", "1a", 0, 0, 0], ["Ni", "1b", 0, 0, 0.5], ["Ni", "1d", 0.5, 0.5, 0.5], ["Ni", "2e", 0, 0.5, 0.5], ["Ni", "2f", 0, 0.5, 0], ["Ni", "8r", 0.2488, 0.2488, 0.2592], ["Pt", "1c", 0.5, 0.5, 0]], "relaxed_in": "r²SCAN", "starting_structure": "a calculated one from the Alexandria database"}, "ground_state": {"method": "r²SCAN", "program": "our DFT code", "energy_above_hull_meV_per_atom": 64, "magnetic_order": "ferromagnetic"}, "run_times": {"this_property": ["Our DFT code, r²SCAN single point with Bader charges (16 atoms, 1,210 k-points, spin-polarised): 3.0 min on 16 vCPUs (Intel Xeon)."]}}